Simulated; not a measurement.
{"film": "amorphous In–Ga–Zn oxide (In:Ga:Zn = 1:1:4)", "defect": "none", "method": "Plane-wave PAW DFT in VASP 6.6.1, with the potentials In_d, Ga_d_GW, Zn, O and H, at 450 eV, in a periodic amorphous cell of about 72 metal atoms, made self-consistent at the one k-point (¼, ¼, ¼). Each run begins with a rough one in PBEsol, which in a charged cell gives a BRMIX warning, as it starts from neutral atoms. Every run is a single point at a structure that r²SCAN relaxed in our DFT code, in a cell that a learned potential had quenched. The O K edge is the absorption of X-rays by one O's 1s electron, in the dipole approximation, as the mean of three polarisations. The cell is made self-consistent, without spin, with a whole 1s electron or half of one taken from that O and from the cell, in the meta-GGA r²SCAN or LAK. With that density held, the empty levels are found at four special k-points. A line's energy is its level, plus the cost in total energy of the whole hole in the same functional, plus one constant for each method, which puts crystalline ZnO's highest peak at 537.6 eV, the median of seven published spectra, which span 1.1 eV. Lines are Gaussians, 1 eV wide at half height, and there are no vibrations or excitations of a second electron. Everything is for 528 to 548 eV. The edge is where the cross-section first reaches 0.25 Mb, the mean energy is weighted by it, and a peak is a maximum that stands out by 3% of the highest. An initial-state shift is the depth of r²SCAN's 1s level with no hole, less the mean in the perfect cell. The O were drawn at random. In, Ga and Zn count as bonded to O within 2.65, 2.35 and 2.5 Å, and to H within 2.45, 2.2 and 2.25, and H to O within 1.3.", "film's_making": "The film is modelled by 6 cubic, periodic and stoichiometric cells of 156 atoms, with no surface and no hydrogen of their own. A learned potential cooled each from a melt, at 10 K/ps from 1,900 to 700 K, at no pressure. 2 more of this film's cells were dropped for beginning to crystallise. r²SCAN relaxed the cells to zero pressure, though a cube keeps a shear stress of about 1 GPa, and aged them: it put a vacancy (neutral, and +2) or a proton at each O, or a hydride beside each metal atom, relaxed, undid that and relaxed again, and kept any form that was over 0.04 eV lower with no O–O or metal–metal bond. A wider search can still find lower ones. A sputtered or ALD film isn't made so, and its structure may differ.", "known_errors": "At three sites in r²SCAN with a whole hole, a 3×3×3 mesh in place of the four k-points changed the cross-section by 1% on average, and moved the edge and peaks by at most 0.1 eV, though a faint peak can come or go. No larger cell was tried, and no second code has repeated a spectrum.", "lab_check": "Six measured peaks of crystalline β-Ga₂O₃, In₂O₃ and Mg(OH)₂ were compared with our nearest ones. On the scale that we had fixed beforehand, from the highest peaks of ZnO and MgO, r²SCAN's with a whole hole were 1.0 eV off on average, or 30% of the peaks' spacing, which misses our bar of 15%. That matched different peaks of MgO, so after seeing the spectra we set the scale here on ZnO alone. On it the miss is 0.5 eV (15%) with a whole hole in either functional, which is no fresh test. Half a hole does as well on the oxides, but gives no separate first peak in the hydroxide. The heights weren't checked, and we found no measured spectrum of a film like these or of a defect.", "summary_of": "O K edges", "density_g/cm³": 5.7, "cells": 6, "the edge of an O drawn at random, in eV": {"values": 48, "mean": {"r²SCAN, whole hole": 532.11, "r²SCAN, half a hole": 532.01, "LAK, whole hole": 532.05}, "standard_deviation": {"r²SCAN, whole hole": 0.4, "r²SCAN, half a hole": 0.45, "LAK, whole hole": 0.41}, "least": {"r²SCAN, whole hole": 531.26, "r²SCAN, half a hole": 531.02, "LAK, whole hole": 531.2}, "most": {"r²SCAN, whole hole": 532.98, "r²SCAN, half a hole": 533.16, "LAK, whole hole": 532.94}, "mean_by_the_atom's_neighbours,_or_for_a_hydroxyl's_H_by_its_O's": {"Ga2Zn (3 values)": {"r²SCAN, whole hole": 532.75, "r²SCAN, half a hole": 532.8, "LAK, whole hole": 532.7}, "GaZn2 (11 values)": {"r²SCAN, whole hole": 532.16, "r²SCAN, half a hole": 532.13, "LAK, whole hole": 532.11}, "GaZn3 (4 values)": {"r²SCAN, whole hole": 532.53, "r²SCAN, half a hole": 532.5, "LAK, whole hole": 532.44}, "In2Zn2 (3 values)": {"r²SCAN, whole hole": 531.67, "r²SCAN, half a hole": 531.43, "LAK, whole hole": 531.61}, "InGa2Zn (3 values)": {"r²SCAN, whole hole": 532.46, "r²SCAN, half a hole": 532.3, "LAK, whole hole": 532.43}, "InGaZn (6 values)": {"r²SCAN, whole hole": 531.92, "r²SCAN, half a hole": 531.82, "LAK, whole hole": 531.85}, "InGaZn2 (4 values)": {"r²SCAN, whole hole": 532.13, "r²SCAN, half a hole": 531.97, "LAK, whole hole": 532.07}, "InZn3 (4 values)": {"r²SCAN, whole hole": 532.05, "r²SCAN, half a hole": 531.92, "LAK, whole hole": 531.99}, "Zn4 (4 values)": {"r²SCAN, whole hole": 532.2, "r²SCAN, half a hole": 532.04, "LAK, whole hole": 532.12}}}, "the mean energy of an O drawn at random, in eV": {"values": 48, "mean": {"r²SCAN, whole hole": 538.57, "r²SCAN, half a hole": 538.84, "LAK, whole hole": 538.53}, "standard_deviation": {"r²SCAN, whole hole": 0.27, "r²SCAN, half a hole": 0.33, "LAK, whole hole": 0.28}, "least": {"r²SCAN, whole hole": 537.55, "r²SCAN, half a hole": 537.53, "LAK, whole hole": 537.53}, "most": {"r²SCAN, whole hole": 539.01, "r²SCAN, half a hole": 539.37, "LAK, whole hole": 539.03}, "mean_by_the_atom's_neighbours,_or_for_a_hydroxyl's_H_by_its_O's": {"Ga2Zn (3 values)": {"r²SCAN, whole hole": 538.51, "r²SCAN, half a hole": 538.92, "LAK, whole hole": 538.48}, "GaZn2 (11 values)": {"r²SCAN, whole hole": 538.63, "r²SCAN, half a hole": 538.93, "LAK, whole hole": 538.58}, "GaZn3 (4 values)": {"r²SCAN, whole hole": 538.79, "r²SCAN, half a hole": 539.16, "LAK, whole hole": 538.75}, "In2Zn2 (3 values)": {"r²SCAN, whole hole": 538.29, "r²SCAN, half a hole": 538.46, "LAK, whole hole": 538.26}, "InGa2Zn (3 values)": {"r²SCAN, whole hole": 538.71, "r²SCAN, half a hole": 539.03, "LAK, whole hole": 538.72}, "InGaZn (6 values)": {"r²SCAN, whole hole": 538.53, "r²SCAN, half a hole": 538.79, "LAK, whole hole": 538.47}, "InGaZn2 (4 values)": {"r²SCAN, whole hole": 538.56, "r²SCAN, half a hole": 538.81, "LAK, whole hole": 538.53}, "InZn3 (4 values)": {"r²SCAN, whole hole": 538.6, "r²SCAN, half a hole": 538.8, "LAK, whole hole": 538.55}, "Zn4 (4 values)": {"r²SCAN, whole hole": 538.69, "r²SCAN, half a hole": 538.97, "LAK, whole hole": 538.64}}}, "film's_spectrum,_as_the_mean_of_48_O": {"cross-section_in_Mb_at_every_0.5_eV_from_528_eV": {"r²SCAN, whole hole": "0.00 0.00 0.00 0.00 0.00 0.01 0.04 0.11 0.24 0.42 0.62 0.79 0.90 0.95 0.95 0.92 0.89 0.88 0.86 0.81 0.74 0.67 0.62 0.57 0.53 0.49 0.46 0.43 0.42 0.40 0.39 0.38 0.37 0.36 0.35 0.35 0.35 0.36 0.36 0.36 0.37", "r²SCAN, half a hole": "0.00 0.00 0.00 0.00 0.01 0.04 0.08 0.16 0.27 0.42 0.56 0.69 0.81 0.90 0.95 0.98 1.00 1.04 1.06 1.02 0.94 0.86 0.80 0.75 0.69 0.64 0.59 0.56 0.54 0.51 0.49 0.47 0.45 0.43 0.41 0.41 0.41 0.41 0.41 0.41 0.42", "LAK, whole hole": "0.00 0.00 0.00 0.00 0.00 0.02 0.05 0.13 0.26 0.45 0.64 0.79 0.89 0.93 0.93 0.89 0.86 0.84 0.82 0.77 0.70 0.64 0.59 0.55 0.51 0.47 0.44 0.42 0.40 0.39 0.38 0.37 0.36 0.35 0.34 0.34 0.35 0.35 0.35 0.36 0.36"}, "peaks_in_eV_(and_Mb)": {"r²SCAN, whole hole": "534.7 (0.96)", "r²SCAN, half a hole": "536.9 (1.06)", "LAK, whole hole": "534.7 (0.93)"}, "edge_eV": {"r²SCAN, whole hole": 532.03, "r²SCAN, half a hole": 531.92, "LAK, whole hole": 531.97}, "mean_energy_eV": {"r²SCAN, whole hole": 538.57, "r²SCAN, half a hole": 538.84, "LAK, whole hole": 538.53}}}